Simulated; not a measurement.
{"formula": "SiC", "space_group": "P6_3mc", "property": "effective masses", "method": {"name": "r²SCAN without spin–orbit coupling or phonons, as the bare bands' conductivity masses, averaged over each edge's carriers at 300 K", "program": "Our DFT code and BoltzTraP2 26.3.1", "known_error": "In our tests against HSE06 with spin–orbit coupling, r²SCAN's mean masses were 8% off for the electrons of 12 semiconductors and 13% off for the holes of nine, which were mostly too light."}, "notes": ["A carrier's mass is the harmonic mean over directions.", "The distance to the next band is the least at one k-point, among the states within 0.1 eV of the edge.", "The remaining notes are on the crystal's structure and ground state.", "A crystal with this formula and space group has been made, but this one began from another, predicted structure, and needn't have the same arrangement of atoms.", "The gap in r²SCAN is typically 20 to 30% too narrow, by our tests."], "caution": "The crystal's structure or ground state is in some doubt; see the notes after the results.", "structure": {"cell": {"a": 3.078, "c": 10.076}, "sites": [["Si", "2a", 0, 0, 0], ["Si", "2b", "1/3", "2/3", 0.25], ["C", "2a", 0, 0, 0.1874], ["C", "2b", "1/3", "2/3", 0.4381]], "relaxed_in": "r²SCAN", "starting_structure": "a calculated one from the Alexandria database"}, "values": {"electron_mass_mₑ": 0.36, "electron_masses_by_direction_mₑ": {"in the ab plane": 0.38, "along c": 0.34}, "electron_density_of_states_mass_mₑ": 0.77, "effective_density_of_conduction_states_at_300_K_per_cm3": 1.7e+19, "conduction_bottom_at": "M", "distance_to_the_next_conduction_band_eV": 0.12, "hole_mass_mₑ": 1.3, "hole_masses_by_direction_mₑ": {"in the ab plane": 1.2, "along c": 1.4}, "hole_density_of_states_mass_mₑ": 2.3, "effective_density_of_valence_states_at_300_K_per_cm3": 8.7e+19, "valence_top_at": "Γ", "distance_to_the_next_valence_band_eV": 0.0}, "measured": ["Measured: electron mass 0.36 m_e (4H, 300 K).", "Measured: electron mass 0.42 m_e (4H, in the basal plane, 300 K, average perpendicular to c).", "Measured: electron mass 0.33 m_e (4H, along c, optically detected cyclotron resonance).", "Measured: electron mass 0.36 m_e (4H, conductivity).", "Measured: electron mass 0.33 m_e (4H, along c, 300 K).", "Measured: electron mass 0.33 m_e (4H, along c, M-L direction).", "Measured: hole mass 1 m_e (4H, 300 K).", "Measured: hole mass 0.66 m_e (4H, in the basal plane).", "Measured: hole mass 1.75 m_e (4H, along c, uppermost valence band, optically detected cyclotron resonance).", "Measured: hole mass 1 m_e (4H, density-of-states).", "Measured: hole mass 0.66 m_e (4H, in the basal plane, uppermost valence band, optically detected cyclotron resonance).", "Measured: hole mass 1.75 m_e (4H, along c, 298 K)."], "ground_state": {"method": "r²SCAN", "program": "our DFT code", "energy_above_hull_meV_per_atom": 0, "magnetic_order": "none"}, "notes_on_the_results": {"notes": ["Two bands meet at the valence top.", "The remaining notes are on the crystal's structure and ground state.", "Another structure of this formula is level with the crystal within the error of its estimate. The estimate rests on a stored DFT result in VASP's r²SCAN, shifted by a fit to the scale of our DFT code's r²SCAN. Only the shift depends on a structure that a learned potential relaxed."]}, "run_times": {"this_property": ["Our DFT code, r²SCAN single point with band energies, 6 runs (8 atoms, 192 k-points): from 6 s (bands at 63 k-points) to 26 s (bands at 238 k-points) on 4 vCPUs (Intel Xeon), summing to 91 s.", "BoltzTraP2, band interpolation and Boltzmann transport (8 atoms, 7 bands, 490 irreducible k-points): 49 s on 4 vCPUs (AMD EPYC).", "Together these used 9.3 vCPU-minutes."]}}